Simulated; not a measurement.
{"formula": "Ba3CaIr2O9", "space_group": "C2/c", "property": "Mössbauer parameters", "of": {"nucleus": "193Ir"}, "method": {"name": "r²SCAN", "program": "dft", "known_error": "These runs use the DFT code's usual PAW data, as the ground state did."}, "notes": ["The hyperfine field rests on the calculated magnetic order, leaves out its orbital and dipolar parts, which can be as large, and isn't given as a value. It has hardly been tested at this nucleus, and may be several times off.", "Spin–orbit coupling is left out, which can move the gradients at and beside Ir. In our tests it moved some heavy elements' by next to nothing, and Bi's in Bi₂Se₃ by over half.", "The gradients are those of the magnetic state, whose order, uneven filling of the orbitals or slight distortion can give a site a gradient or an asymmetry that the structure's symmetry forbids.", "The gradient at Ir depends on how its open d shell is filled, which spin–orbit coupling, left out here, can change. In our tests on four salts of Fe with nearly degenerate d orbitals, the splittings were mostly 1.6 to 3 times too large.", "The remaining notes are on the crystal's structure and ground state.", "The crystal's structure is within 0.1 Å of space group P6_3/mmc.", "Without a U, r²SCAN can turn an insulating oxide or halide with moments into a metal.", "The magnetic orders were compared without spin–orbit coupling, which is strong on Ir, and can change which is lowest.", "r²SCAN can give a metal moments that are too large, or that the real one lacks, and can choose the wrong order."], "caution": "The crystal's structure or ground state is in some doubt; see the notes after the results.", "values": {"sites": {"Ir": {"isomer_shift_mm_per_s": 0.13, "quadrupole_splitting_mm_per_s": 3.23, "Vzz_1e21_V_per_m2": 21.0, "asymmetry": 0.03, "Vzz_axis": "along c", "contact_hyperfine_field_T": null}}}, "structure": {"cell": {"a": 5.895, "b": 10.217, "c": 14.572, "beta": 90.3}, "sites": [["Ba", "4e", 0, -0.0001, 0.25], ["Ba", "8f", 0.001, 0.3333, 0.5863], ["Ca", "4a", 0, 0, 0], ["Ir", "8f", 0.0022, 0.3332, 0.1638], ["O", "4e", 0, 0.4886, 0.25], ["O", "8f", 0.0041, 0.1795, 0.0882], ["O", "8f", 0.2268, 0.4103, 0.4131], ["O", "8f", 0.2334, 0.2554, 0.2515], ["O", "8f", 0.2354, 0.4104, 0.09]], "relaxed_in": "r²SCAN", "starting_structure": "a calculated one from the Materials Project"}, "ground_state": {"method": "r²SCAN", "program": "dft", "energy_above_hull_meV_per_atom": 8, "magnetic_order": "antiferromagnetic"}, "notes_on_the_results": {"notes": ["The parameters are for atoms at rest. Velocities are for the γ ray of 73 keV. The splitting has the sign of eQVzz, for the ground level's tabulated quadrupole moment Q of +751 mb (Stone, IAEA, INDC(NDS)-0833, 2021).", "At Ir the calculation gives a contact hyperfine field of size 23.2 T.", "By Löwdin's projections in the DFT code, Ir's d orbitals hold 6.83 electrons, and dxy + dx²−y² − (dxz + dyz)/2 − dz² is +0.28, with z along the axis of Vzz. These counts move charge from anions to cations, so they compare only between sites with like neighbours, and to about 0.03 electron. A positive imbalance makes Vzz more positive, but uneven p orbitals, which aren't counted, often outweigh it.", "The isomer shift is against Ir metal, from the density at the nucleus by a straight line that is fitted to the measured shifts of 7 sites. So few sites make the known error itself unsure, and five of them are complex ions, which we calculated in salts of our own choice.", "The remaining notes are on the crystal's structure and ground state.", "Another structure of this formula, one from the Materials Project in space group P-3m1, lies 5 meV per atom below the crystal.", "In its magnetic order, a distortion strains the crystal by up to 0.5% and shifts atoms by up to 0.06 Å, which is averaged out in the structure that is given.", "By the formula's charges, its Ir has four 5d electrons, and in an octahedron spin–orbit coupling usually leaves such an ion with no moment (J = 0). So the real crystal may well have no moments on Ir, and no order of them. In our tests K₂OsBr₆ and Ba₂YIrO₆ kept their moments even with the coupling, though both are really non-magnetic (Warzanowski et al., doi:10.1103/PhysRevB.108.125120, 2023; and Hammerath et al., arXiv:1707.06027, 2017).", "We don't give the band gap with spin–orbit coupling, which is in doubt."]}, "run_times": {"this_property": ["r²SCAN single point with electric field gradients (60 atoms, 112 k-points, spin-polarised): 9.5 min on 16 vCPUs (Intel Xeon).", "r²SCAN single point with electric field gradients on a coarser k-mesh as a check (60 atoms, 60 k-points, spin-polarised): 2.1 min on 16 vCPUs (Intel Xeon).", "r²SCAN single point (60 atoms, 120 k-points, spin-polarised): 15 min on 16 vCPUs (AMD EPYC).", "Together these used 7.0 vCPU-hours."]}}